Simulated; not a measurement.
{"guest": "P", "face": "Ni(100)", "about": "P on the face and between the atoms under it. That bears on whether it gathers at the face of a growing film of Ni, or is buried in it.", "coverage": "1 P atom in the cell, or 1.8 on each nm²", "method": "Plane-wave PAW DFT in VASP 6.6.1, with its usual datasets at 450 eV. rev-vdW-DF2 made the structures, from the proposals of the learned potential PET-MAD. RPBE, BEEF-vdW and r²SCAN+rVV10 are single points on those, with all lengths scaled to each one's own lattice. The face is an ideal one, in a small cell with no other defect, and energies are electronic unless they say otherwise. The slab is Ni63, 10.4 Å thick with its lowest 18 atoms held, in a cell of 0.55 nm² by 24 Å. Its k-mesh is 3×3 for structures and 5×5 for energies, which are extrapolated from a Gaussian smearing of 0.2 eV, and have a dipole correction. The slab is a ferromagnet in every run, and rev-vdW-DF2's nonlocal term has its form for spin. Against rev-vdW-DF2's, lengths are +1.8% in RPBE, +1.2% in BEEF-vdW, -0.6% in r²SCAN+rVV10. A depth is measured from the surface that a ball of radius 4 Å traces as it rolls over the film's nuclei. An atom is on the face where that is negative, shallow down to 2.15 Å, and deep from there to 4.3 Å.", "search": "PET-MAD relaxed 42 starts of the atom, on the face and under it, and found 4 minima that leave the other atoms on their sites. DFT relaxed the lowest few of each zone. A zone's state is the lowest that ended there. Any structure in which whole planes of the film had slid was set aside, even if lower, since these values are for the unfaulted film. PET-MAD then tried 96 bands between near minima, and 48 pushes of the atom. A top is the highest saddle that DFT converged on the lowest route that was found between two states, and was followed down on both sides. A route may begin at any site on the face whose depth is less than −0.8 Å, since moves along the face are taken to be easier. A lower state or route may exist, and a hop this near the face needn't have the bulk's barrier.", "known_errors": ["Our check against measurements, mostly quoted ones, had only lone atoms in pure metals, with no halogen and only two on a lattice site. It added the interstitials' zero-point energies. For the deepest H's energy against the enthalpy of solution in the bulk, in 14 cases (H), rev-vdW-DF2 was off by a mean 0.11 eV (24% of their mean size), and by 21% in the changes between them, which met our mark. The first figure is 42% in RPBE, 52% in BEEF-vdW and 23% in r²SCAN+rVV10. For the face's state against the deepest, beside the enthalpy of segregation, in 15 cases (C, S, Si and H), rev-vdW-DF2 was off by a mean 0.29 eV (23% of their mean size), and by 56% in the changes between them, which missed our mark. The first figure is 25% in RPBE, 25% in BEEF-vdW and 30% in r²SCAN+rVV10. Those on a lattice site were off by 0.70 eV (50%) and 0.75 eV (79%), against measurements that we had marked beforehand as weak.", "For the barriers against measured ones, most of which are of diffusion in the bulk and were set beside the inner hop's, in 15 cases (C, H, N and O), rev-vdW-DF2 was off by a mean 0.24 eV (18% of their mean size), and by 34% in the changes between them, which missed our mark. The first figure is 17% in RPBE, 19% in BEEF-vdW and 19% in r²SCAN+rVV10.", "In random samples, the differences between a case's states and tops moved by a mean 0.01 eV (1% of their mean size) and at most 0.10 eV, in 174 cases, with two more k-points each way in rev-vdW-DF2. Lone atoms' formation energies then moved by a mean 0.01 eV (1% of their mean size) and at most 0.14 eV, in 171 cases. The Bader charges' grid wasn't tested.", "Our DFT code, a second code with its own datasets, differed on the energies between states and tops by a mean 0.02 eV (1% of their mean size) and at most 0.14 eV, in 122 cases, and in r²SCAN+rVV10 by a mean 0.02 eV (1% of their mean size) and at most 0.15 eV, in 122 cases. It didn't repeat the formation energies.", "On lattice sites, a larger slab moved those differences in rev-vdW-DF2 by a mean 0.11 eV (13% of their mean size) and at most 0.53 eV, in 18 cases, and the formation energies by a mean 0.09 eV (5% of their mean size) and at most 0.59 eV, in 20 cases.", "Between the atoms, a larger slab moved those differences in rev-vdW-DF2 by a mean 0.08 eV (4% of their mean size) and at most 0.37 eV, in 9 cases, and the formation energies by a mean 0.05 eV (4% of their mean size) and at most 0.20 eV, in 9 cases.", "With three times the starts, on the same potential, 1 of 119 states and 1 of 15 tops were new or over 0.05 eV lower."], "states": {"on the face": {"formation_energy_eV": {"from": "PH3 less 3/2 H2, in the gas", "rev-vdW-DF2": -2.48, "RPBE": -1.97, "BEEF-vdW": -2.2, "r²SCAN+rVV10": -2.48, "range": "0.51 eV, 22% of their mean size", "signs": "agree"}, "in_rev-vdW-DF2": {"depth_Å": -1.6, "height_over_the_clean_face's_outermost_atoms_Å": 1.29, "nearest_neighbours_Å": {"Ni": [2.18, 2.18, 2.18, 2.18]}, "bader_charge_e": -0.09, "largest_move_of_a_film_atom_Å": 0.08, "strain_energy_of_the_film_without_its_guests_on_the_structures_mesh_eV": 0.08, "change_of_the_cell's_moment_μB": -1.6, "wavenumbers_cm-1": "273 276 292", "it_and_its_neighbours_Å": "P 0.00 0.00 1.29; Ni 1.27 -1.27 0.06; Ni -1.27 -1.27 0.06; Ni 1.27 1.27 0.06; Ni -1.27 1.27 0.06"}}, "shallow": "No minimum was found that leaves the other atoms on their sites. DFT's starts there ended 2 with one of the film's atoms moved by over 1.5 Å. The lowest structure at that depth, with one of the film's atoms moved by over 1.5 Å, lies +0.95 eV from the state on the face, in rev-vdW-DF2 on the structures' mesh.", "deep": {"formation_energy_eV": {"from": "PH3 less 3/2 H2, in the gas", "rev-vdW-DF2": 0.97, "RPBE": 1.21, "BEEF-vdW": 1.0, "r²SCAN+rVV10": 1.49, "range": "0.52 eV, 45% of their mean size", "signs": "agree"}, "energy_over_that_on_the_face_eV": {"rev-vdW-DF2": 3.45, "RPBE": 3.18, "BEEF-vdW": 3.19, "r²SCAN+rVV10": 3.97, "range": "0.79 eV, 23% of their mean size", "signs": "agree"}, "in_rev-vdW-DF2": {"depth_Å": 3.48, "height_over_the_clean_face's_outermost_atoms_Å": -3.62, "nearest_neighbours_Å": {"Ni": [2.0, 2.02, 2.03, 2.05, 2.06, 2.19]}, "bader_charge_e": 0.11, "largest_move_of_a_film_atom_Å": 0.42, "strain_energy_of_the_film_without_its_guests_on_the_structures_mesh_eV": 2.6, "change_of_the_cell's_moment_μB": -2.9, "wavenumbers_cm-1": "411 443 454", "it_and_its_neighbours_Å": "P 0.00 0.00 -3.62; Ni 0.05 0.15 -5.62; Ni -1.42 -1.37 -3.20; Ni 1.46 -1.35 -3.22; Ni -1.37 1.48 -3.25; Ni 1.41 1.46 -3.26; Ni 0.02 0.07 -1.44"}}}, "barriers": {"from the face to the deep state": "Unknown, which doesn't show that it's high. The search hadn't ended after 56 DFT calculations."}, "run_times": ["rev-vdW-DF2 single points on a crystal at several volumes in VASP (1 atoms): 356 s on 16 vCPUs (AMD EPYC).", "RPBE single points on a crystal at several volumes in VASP (1 atoms): 41 s on 16 vCPUs (AMD EPYC).", "BEEF-vdW single points on a crystal at several volumes in VASP (1 atoms): 380 s on 16 vCPUs (AMD EPYC).", "r²SCAN+rVV10 single points on a crystal at several volumes in VASP (1 atoms): 106 s on 16 vCPUs (AMD EPYC).", "a search with the learned potential PET-MAD, 4 runs (63 to 64 atoms): 28 to 7,326 s each on 16 vCPUs (AMD EPYC, Intel Xeon).", "rev-vdW-DF2 relaxation of a slab in VASP, with the learned potential PET-MAD choosing the steps, 7 runs (63 to 64 atoms): 2,042 to 4,108 s each on 16 vCPUs (AMD EPYC).", "rev-vdW-DF2 single point on a slab in VASP, with Bader's charges by critic2, 3 runs (63 to 64 atoms): 2,390 to 4,282 s each on 16 vCPUs (AMD EPYC).", "RPBE, BEEF-vdW and r²SCAN+rVV10 single points on a slab in VASP, 3 runs (63 to 64 atoms): 11,577 to 15,541 s each on 16 vCPUs (AMD EPYC, Intel Xeon).", "rev-vdW-DF2 test for spin, force constants of a guest, and single point without it in VASP, 2 runs (64 atoms): 3,820 to 4,841 s each on 16 vCPUs (AMD EPYC, Intel Xeon).", "rev-vdW-DF2 search for a saddle in VASP, with the learned potential PET-MAD choosing the steps, 2 runs (64 atoms): 5,717 to 7,317 s each on 16 vCPUs (Intel Xeon).", "rev-vdW-DF2 band between two minima in VASP, with the learned potential PET-MAD choosing the steps, 2 runs (64 atoms): 22,236 to 29,488 s each on 32 vCPUs (AMD EPYC, Intel Xeon).", "rev-vdW-DF2 relaxations from a saddle's two sides in VASP, with the learned potential PET-MAD choosing the steps (64 atoms): 16,910 s on 16 vCPUs (Intel Xeon).", "rev-vdW-DF2 relaxation of a molecule, and its single points in four functionals, in VASP, 2 runs (2 to 4 atoms): 132 to 197 s each on 16 vCPUs (AMD EPYC)."]}